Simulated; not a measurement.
{"formula": "LaZr2Sn", "space_group": "Cmcm", "property": "relaxed structure and formation energy", "method": {"name": "r²SCAN", "program": "dft", "known_error": "On alloys and other crystals with few anions or none in our tests, it missed measured formation enthalpies by 0.05 eV per atom and volumes by 1.5% on average. Its competing phases and elements may have used any of our builds. Put on one zero, their energies agreed within 0.13 meV per atom in nine of ten, but about one magnetic run in fifty ended in another state."}, "notes": ["A learned potential took the relaxation's first steps, and DFT finished it. No distortion of lower symmetry was looked for, except any that an order of spins or orbitals brings, so the crystal may be unstable against one.", "The values with spin–orbit coupling rest on a further run, with no atom moved and the spins started along c. All the others leave it out.", "The hull is built from a list of measured and predicted phases of these elements, in the same method. Most of those were relaxed by a learned potential and then loosely by DFT, which in a few left the potential's cell as it was.", "In our tests the cohesive energies of 22 transition metals missed by 0.4 eV per atom on average, and a compound carries its elements' errors in proportion.", "The states at the Fermi level are averaged over about 0.1 eV.", "A label such as Zr1 counts that element's sites, in the structure's order.", "Our list of phases has no other structure of this formula, so none was compared.", "r²SCAN puts grey tin, the reference for Sn, about 0.1 eV per atom too far below white tin, the metal (against the real difference in Mehl et al., arXiv:2010.07168). So a metal's formation energy can be about 0.1 eV too high for each Sn atom, as our fit to measured intermetallics also finds, with a wide scatter. That changes its energy above the hull only where elemental Sn is a competing phase.", "r²SCAN can give a metal moments that are too large, or that the real one lacks, and can choose the wrong order."], "caution": "Some of these results are doubtful; see the notes after them.", "values": {"formation_energy_eV_per_atom": -0.514, "energy_above_hull_meV_per_atom": 0, "cohesive_energy_eV_per_atom": 5.16, "band_gap_eV": 0.0, "states_at_fermi_level_per_eV_per_atom": 0.81, "unenhanced_sommerfeld_coefficient_mJ_per_K2_per_mol_of_atoms": 1.91, "density_g_per_cm3": 6.53, "volume_Å3_per_atom": 28.0, "magnetic_order": "ferromagnetic", "kind_of_order_is_decided_in_this_method": false, "net_moment_μB_per_formula_unit": 0.52, "formation_energy_with_spin_orbit_eV_per_atom": -0.516, "band_gap_with_spin_orbit_eV": 0.0, "states_at_fermi_level_with_spin_orbit_per_eV_per_atom": 0.8, "dimensions_of_bonding": 3, "is_polar": false, "nearest_neighbours_Å": {"Zr–Zr": 3.14, "Zr–Sn": 3.17, "La–Sn": 3.31}, "neighbours": {"La": "5 Sn (4 at 3.31 and 1 at 3.48 Å), 4 Zr at 3.89 Å and 4 La at 4.07 Å", "Zr1": "8 Zr (2 at 3.14, 2 at 3.15 and 4 at 3.18 Å), 2 Sn at 3.17 Å and 2 La at 3.89 Å", "Zr2": "8 Zr (2 at 3.14, 2 at 3.15 and 4 at 3.18 Å), 2 Sn at 3.17 Å and 2 La at 3.89 Å [cuboctahedron]", "Sn": "4 Zr at 3.17 Å and 5 La (4 at 3.31 and 1 at 3.48 Å)"}, "lowest_mixture_of_other_formulas": [{"formula": "La4Sn3", "space_group": "I-43d", "share_of_atoms": 0.438, "formation_energy_eV_per_atom": -0.931, "structure_is_by_analogy": true}, {"formula": "Zr", "share_of_atoms": 0.396}, {"formula": "Zr5Sn3", "space_group": "P6_3/mcm", "share_of_atoms": 0.167, "formation_energy_eV_per_atom": -0.633, "structure_is_from": "the Materials Project"}], "energy_above_that_mixture_meV_per_atom": -1}, "structure": {"cell": {"a": 4.499, "b": 22.177, "c": 4.49}, "sites": [["La", "4c", 0, 0.1926, 0.25], ["Zr", "4c", 0, 0.5495, 0.25], ["Zr", "4c", 0, 0.9504, 0.25], ["Sn", "4c", 0, 0.3498, 0.25]], "relaxed_in": "r²SCAN", "before_relaxation": {"source": "a guess, made by putting other elements into another crystal's structure, and relaxing or resizing it with learned potentials", "space_group": "Cmcm", "cell": {"a": 4.557, "b": 21.818, "c": 4.533}, "sites": [["La", "4c", 0, 0.191, 0.25], ["Zr", "4c", 0, 0.551, 0.25], ["Zr", "4c", 0, 0.952, 0.25], ["Sn", "4c", 0, 0.3489, 0.25]]}}, "notes_on_the_results": {"notes": ["The formation energy is relative to double hcp La, ω-Zr (lower in r²SCAN than its usual form) and grey Sn.", "The relaxed crystal is itself among the listed phases, one built by analogy with a form of TbZr₂Sn.", "The magnetic order is undecided, since the lowest states are too close to rank with confidence."]}, "run_times": {"relaxation_and_ground_state": ["The learned potential PET-MAD, first guess at the structure, which DFT may not use (8 atoms): 10 s on 4 vCPUs (AMD EPYC).", "r²SCAN single point, 7 runs (8 atoms): from 10 s (144 k-points, light settings) to 41 s (144 k-points, spin-polarised, light settings) on 4 vCPUs (AMD EPYC), summing to 2.9 min.", "r²SCAN single point, 9 runs (spin-polarised): from 19 s (16 atoms, 72 k-points, light settings) to 2.6 min (32 atoms, 72 k-points, light settings) on 16 vCPUs (AMD EPYC), summing to 6.7 min.", "r²SCAN relaxation (8 atoms, 160 k-points, spin-polarised, 6 steps): 24 s on 16 vCPUs (AMD EPYC).", "r²SCAN single point with band energies (8 atoms, 432 k-points, bands at 198 k-points, spin-polarised): 28 s on 16 vCPUs (AMD EPYC).", "r²SCAN single point with density of states (8 atoms, 100 k-points, 800-point k-mesh for the density of states, spin-polarised): 14 s on 16 vCPUs (AMD EPYC).", "r²SCAN+SOC single point with density of states (8 atoms, 100 k-points, 800-point k-mesh for the density of states): 51 s on 16 vCPUs (AMD EPYC).", "Together these used 2.5 vCPU-hours."]}}